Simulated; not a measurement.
{"formula": "Ca2Cu3Ga5", "space_group": "P-4m2", "property": "orbital make-up of the electronic states", "method": {"name": "r²SCAN, with Löwdin's projections of the states", "program": "our DFT code", "known_error": "In our tests on 61 crystals, our DFT code and VASP agreed within 0.05 eV on a centre and 1 point on a share nine times in ten, but another choice of orbitals often changes a share by 10 to 60% of itself, and typically moves a centre by 0.1 eV, or by 0.3 for an early metal's d and 0.7 for a metal's p."}, "notes": ["Our DFT code projects the states on free atoms' orbitals, made orthogonal by Löwdin's method, and our own script averages over energy, so counts and shares are approximate.", "A shell's centre is the mean energy of the middle 80% of its filled states, over all its element's atoms, and its marks are the means around their 10% and 90% points. Its count includes its share of the bonds, so a formally empty shell has one too.", "Energies are from the Fermi level, and states are counted down to −12 eV, or −17 for Ga 4s and Ga 4p. A shell may have gaps between its marks, so its centre is a mean and needn't be a level. Weight in a distant band can pull a mark far out, and the centre too.", "Densities of states are of both spins, and are converged to about 5%, except beside narrow peaks and in dips. Those at the Fermi level are averaged over about 0.1 eV, so beside a steep edge they take in its tail.", "The rest of the states lies in shells that aren't named, such as most elements' outer s, or in no orbital, as between the atoms. Most metals' empty p shells aren't projected on, so their neighbours' counts and shares take in part of that weight.", "The empty d shell of Ca is projected on for the shares, and not for the counts.", "The d shell of Ca is wide enough to take in part of the neighbours' states, so its weight at the Fermi level can be too high."], "structure": {"cell": {"a": 4.249, "c": 10.065}, "sites": [["Ca", "2g", 0, 0.5, 0.2367], ["Cu", "1a", 0, 0, 0], ["Cu", "2g", 0, 0.5, 0.8883], ["Ga", "1b", 0.5, 0.5, 0], ["Ga", "1c", 0.5, 0.5, 0.5], ["Ga", "1d", 0, 0, 0.5], ["Ga", "2g", 0, 0.5, 0.6539]], "relaxed_in": "r²SCAN", "starting_structure": "a calculated one from the Alexandria database"}, "values": {"filled_shells": {"Cu 3d": {"electrons_per_atom": 9.8, "centre_eV": -3.25, "lower_mark_eV": -4.1, "upper_mark_eV": -2.1}, "Ga 4s": {"electrons_per_atom": 1.2, "centre_eV": -6.39, "lower_mark_eV": -9.8, "upper_mark_eV": -1.9}, "Ga 4p": {"electrons_per_atom": 2.5, "centre_eV": -3.18, "lower_mark_eV": -7.7, "upper_mark_eV": -0.6}}, "states_at_the_fermi_level_per_eV_per_atom": 0.32, "mean_states_per_eV_per_atom_in_ranges_from_the_fermi_level": {"−1.5 to 0 eV": 0.37, "−0.3 to 0 eV": 0.32, "0 to 0.3 eV": 0.31, "0 to 1.5 eV": 0.34}, "shares_at_the_fermi_level_percent": {"Ga 4p": 49, "Ca 3d": 19, "Ga 4s": 12, "Cu 3d": 8, "the rest": 12}, "states_at_the_fermi_level_per_eV_per_atom_of_its_element": {"Ca 3d": 0.31, "Cu 3d": 0.086, "Ga 4s": 0.074, "Ga 4p": 0.32}}, "ground_state": {"method": "r²SCAN", "program": "our DFT code", "energy_above_hull_meV_per_atom": 75, "magnetic_order": "none"}, "notes_on_the_results": {"notes": ["Within 1.5 eV of the Fermi level the density of states, per eV and atom and averaged over about 0.1 eV, is highest (0.45) at the lower end of that range. Within 1.5 eV of the Fermi level it is lowest (0.26) at the upper end of that range."]}, "run_times": {"this_property": ["Our DFT code, r²SCAN single point with density of states, 2 runs (10 atoms, 324 k-points, 1,792-point k-mesh for the density of states): 52 to 76 s each on 16 vCPUs (Intel Xeon).", "Of these, the runs added for the analysis of the shells (methods run: r²SCAN) used 20 vCPU-minutes.", "Of these, the runs added for the analysis of the Fermi level (methods run: r²SCAN) used 14 vCPU-minutes.", "A calculation may also rest on runs that weren't added for it."]}}